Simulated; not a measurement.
{"formula": "MnS", "space_group": "F-43m", "property": "relaxed structure and ground state", "method": {"name": "B3LYP", "program": "dft", "in_general": "The crystal is relaxed with density functional theory in a plane-wave PAW code, using B3LYP, a hybrid functional that was fitted to molecules, with a fifth of exact exchange, with spin. DFT starts from a learned potential's guess (PET-MAD or PET-OMat) where that lies near the starting structure, and from the starting structure too where the guess goes far. A few collinear magnetic orders are tried wherever a moment survives, and the relaxation keeps the starting symmetry unless such an order lowers it. All this is at 0 K, for perfectly ordered crystals, without zero-point energy, spin–orbit coupling, a Hubbard U or long-range dispersion forces. Here r²SCAN relaxes each crystal first and searches its magnetic orders. B3LYP then relaxes it again on a coarser k-mesh, and its energy is corrected to the usual mesh by the change that r²SCAN shows between the two. In HSE06, where we tested it, that leaves an error of about 2 meV per atom in an insulator, and up to 20 in a metal. Where both functionals give a crystal no moments and a gap of over 0.15 eV, and r²SCAN shows that the coarser mesh displaces its structure, that is corrected in the same way."}, "values": {"volume_Å3_per_atom": 22.77, "density_g_per_cm3": 3.17, "formation_energy_eV_per_atom": -1.3, "band_gap_eV": 3.71, "least_direct_gap_eV": 3.75, "magnetic_order": "antiferromagnetic", "net_spin_moment_μB_per_formula_unit": 0.0, "largest_atomic_spin_moment_μB": 4.27}, "structure": {"cell": {"a": 5.669}, "sites": [["Mn", "4a", 0, 0, 0], ["S", "4c", 0.25, 0.25, 0.25]], "relaxed_in": "B3LYP", "starting_structure": "a measured one from the Crystallography Open Database", "before_relaxation": {"space_group": "F-43m", "cell": {"a": 5.6}, "sites": [["Mn", "4a", 0, 0, 0], ["S", "4c", 0.25, 0.25, 0.25]]}}, "measured": ["Measured at an unlisted temperature: a = 5.600 Å (Wyckoff, Crystal Structures, volume 1, 1963; COD 9008854). The relaxed volume is 3.7% larger."], "notes_on_the_results": {"notes": ["Relaxed MnS: space group F-43m, 2 atoms in the primitive cell, 22.77 Å³ per atom, 3.17 g/cm³", "Neighbours: Mn has 4 S at 2.45 Å [MnS₄ tetrahedron]. S has 4 Mn at 2.45 Å.", "Formation energy: −1.300 eV per atom, from antiferromagnetic δ-Mn (space group Im-3m, not its usual form) and orthorhombic S₈ (space group Fddd).", "Magnetism: antiferromagnetic, with no net moment. Spins are opposed in 2/3 of the Mn–Mn pairs at 4.01 Å and in 1/3 at 5.67 Å. The moments within atomic spheres, whose radii are about 0.4 of each atom's shortest bond and so grow with it, are Mn ±4.27 μB. r²SCAN searched the magnetic orders from four collinear starts, and its best with opposed spins was then relaxed in B3LYP, as were parallel spins. In B3LYP it lies 138 meV per Mn below them. In r²SCAN itself, the best order with opposed spins lies 195 meV per Mn below parallel spins.", "This order strains the crystal by up to 0.3%, which is averaged out in the structure above.", "r²SCAN had relaxed the crystal to 21.27 Å³ per atom.", "Band gap (B3LYP): 3.71 eV, indirect. The least direct gap is 3.75 eV. That is in the zone of the magnetic cell, which is 4 times as large as the crystal's primitive cell and folds its bands. On this structure r²SCAN's gap is 2.33 eV, and its least direct gap is 2.38 eV."]}, "run_times": {"this_calculation": ["r²SCAN single point, 17 runs (spin-polarised): from 2 s (2 atoms, 6×6×6 k-mesh) to 43 s (8 atoms, 256 k-points) on 4 vCPUs (Intel Xeon), summing to 3.4 min.", "r²SCAN relaxation, 3 runs (spin-polarised): from 11 s (2 atoms, 432 k-points, 4 steps) to 51 s (8 atoms, 75 k-points, 5 steps) on 4 vCPUs (Intel Xeon), summing to 80 s.", "B3LYP single point, 4 runs (spin-polarised): from 7 s (2 atoms, 128 k-points) to 39 s (8 atoms, 32 k-points) on 16 vCPUs (Intel Xeon), summing to 94 s.", "PBEsol+U single point, 2 runs (spin-polarised): 4 s (2 atoms, 4×4×4 k-mesh) and 10 s (8 atoms, 16 k-points) on 4 vCPUs (Intel Xeon).", "B3LYP relaxation, 2 runs (spin-polarised): 80 s (2 atoms, 128 k-points, 4 steps) and 2.5 min (8 atoms, 32 k-points, 5 steps) on 16 vCPUs (Intel Xeon).", "r²SCAN single point with band energies, 2 runs (8 atoms, 200 k-points, spin-polarised): 43 s (bands at 11 k-points) and 56 s (bands at 39 k-points) on 4 vCPUs (Intel Xeon).", "B3LYP single point with band energies (8 atoms, 75 k-points, bands at 2 k-points, spin-polarised): 69 s on 16 vCPUs (Intel Xeon).", "Together these used 2.2 vCPU-hours."]}}